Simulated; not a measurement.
{"formula": "Ce6Mg23Sb", "space_group": "Fm-3m", "property": "optical response and colour of a metal", "method": {"name": "r²SCAN", "program": "dft", "known_error": "In our tests on 21 metals, its reflectance near 633 nm missed the measured one by 4 percentage points in the median, but by 19 to 28 in copper, TiN and AuAl₂, and in an earlier test by 38 in VN."}, "notes": ["The spectrum is that of independent particles, without local fields or spin–orbit coupling. The free electrons' damping isn't calculated, but taken as 0.1 eV. The transitions between bands are smeared by 0.1 eV, and their lifetimes, which would smooth peaks and dips, are left out.", "A reflectance is a flat surface's at normal incidence, and the colour is that of its mirror reflection in daylight. They and ε are means over polarisations. The film is free-standing and has that mean ε, and the sunlight is AM1.5G. The sphere is far smaller than the wavelength, and a value for a range is a mean over photon energy. The dip is the lowest clear local minimum from 390 to 750 nm, and its place is only rough.", "These are the figures of the magnetic order that is given, and can change much with that order. The plasma energy and colour can be far off if the moments are false. Correlation, which makes the electrons of a narrow f band heavier, is left out, so the real plasma energies are probably lower. r²SCAN misplaces the f levels of Ce, so the transitions from or to them are unreliable.", "The lowest plasmon is taken as the first energy at which ε₁ rises through zero with an ε₂ under 2, or under 5 if that zero is sharp. The strongest peak of energy loss can lie far higher. Over 8 eV ε₁ often grazes zero, so the plasmon can be many eV wide, and another zero could have counted. Its energy hasn't been tested against measurement.", "The remaining notes are on the crystal's structure and ground state.", "r²SCAN leaves the 4f electron of trivalent Ce at the Fermi level, which can make an insulator a metal. A partly filled 4f shell has several states in r²SCAN, and a calculation can end in one that is up to 0.1 eV per atom above the lowest.", "r²SCAN can give a metal moments that are too large, or that the real one lacks, and can choose the wrong order."], "caution": "The crystal's structure or ground state is in some doubt; see the notes after the results.", "values": {"unscreened_plasma_energy_of_free_electrons_eV": 1.89, "lowest_plasmon_eV": 11.21, "interband_onset_eV": null, "reflectance_percent": {"450 nm": 59, "550 nm": 59, "633 nm": 59, "650 nm": 59}, "permittivity_at_633_nm": {"ε1": -6.0, "ε2": 18}, "dip_in_reflectance": {"wavelength_nm": 420, "reflectance_percent": 58}, "interband_ε2": {"0.5 eV": 93, "0.75 eV": 73, "1 eV": 47, "1.25 eV": 35, "1.5 eV": 24, "2 eV": 18, "3 eV": 11, "5 eV": 2.9}, "plasmonic_quality_−ε1/ε2_at_633_nm": 0.33, "colour_CIELAB": {"L*": 81, "a*": 0, "b*": 0, "C*": 0}, "sunlight_absorbed_by_an_opaque_piece_percent": 35, "daylight_through_a_10_nm_film_percent": 26, "absorption_of_a_small_sphere_in_water_um2_per_um3": {"400 to 700 nm": 18, "700 to 1350 nm": 4.9}, "mean_interband_ε2_from_800_to_2500_nm": 52}, "structure": {"cell": {"a": 14.627}, "sites": [["Ce", "24e", 0.284, 0, 0], ["Mg", "4a", 0, 0, 0], ["Mg", "24d", 0, 0.25, 0.25], ["Mg", "32f", 0.1232, 0.1232, 0.1232], ["Mg", "32f", 0.3291, 0.3291, 0.3291], ["Sb", "4b", 0.5, 0.5, 0.5]], "relaxed_in": "r²SCAN", "starting_structure": "a measured one from the Crystallography Open Database"}, "ground_state": {"method": "r²SCAN", "program": "dft", "energy_above_hull_meV_per_atom": 0, "magnetic_order": "ferrimagnetic", "kind_of_order_is_decided_in_this_method": false}, "notes_on_the_results": {"notes": ["The mean ε₁ first rises through zero at 0.31 eV, but with an ε₂ of 112 that is too damped to count as a plasmon. The lowest zero that is sharp, or has little loss, is the plasmon at 11.21 eV.", "The mean ε₂ of the transitions between bands is already over 1 at 0.3 eV, the lowest energy that is looked at, so no onset is given. A clear window, in which it stays under 1 just above the plasmon, is looked for only where the plasmon lies under 5 eV.", "The absorption of a small sphere of it in water has no strong, clear peak between 0.5 and 5 eV, but rises to 167 μm² per μm³ by 5 eV. The sphere's plasmon needs ε₁ near −3.5 and a small ε₂.", "The remaining notes are on the crystal's structure and ground state.", "The magnetic order is undecided, since the lowest states are too close to rank with confidence.", "A further run with spin–orbit coupling ended with markedly other moments than the ground state's, which may or may not be the coupling's doing."]}, "run_times": {"this_property": ["r²SCAN single point with independent-particle optics, with its SCF unconverged (30 atoms, 5×5×5 k-mesh, 286 empty bands, spin-polarised): 6.4 min on 16 vCPUs (AMD EPYC).", "r²SCAN single point with independent-particle optics (30 atoms, 5×5×5 k-mesh, 286 empty bands, k·p interpolation between the k-points, spin-polarised): 2.4 h on 16 vCPUs (AMD EPYC).", "Together these used 40 vCPU-hours."]}}